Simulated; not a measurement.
{"formula": "GaHfS", "space_group": "P4/nmm", "property": "relaxed structure and formation energy", "method": {"name": "r²SCAN", "program": "dft", "known_error": "On compounds other than oxides and halides in our tests, it missed measured formation enthalpies by 0.06 eV per atom and volumes by 1.6% on average. Its competing phases and elements may have used any of our builds. Put on one zero, their energies agreed within 0.13 meV per atom in nine of ten, but about one magnetic run in fifty ended in another state."}, "notes": ["A learned potential took the relaxation's first steps, and DFT finished it. No distortion of lower symmetry was looked for, except any that an order of spins or orbitals brings, so the crystal may be unstable against one.", "The values with spin–orbit coupling rest on a further run, with no atom moved. All the others leave it out.", "The hull is built from a list of measured and predicted phases of these elements, in the same method. Most of those were relaxed by a learned potential and then loosely by DFT, which in a few left the potential's cell as it was.", "In our tests the cohesive energies of 22 transition metals missed by 0.4 eV per atom on average, and a compound carries its elements' errors in proportion.", "The states at the Fermi level are averaged over about 0.1 eV.", "Our list of phases has no other structure of this formula, so none was compared."], "structure": {"origin_choice": 2, "cell": {"a": 3.559, "c": 8.231}, "sites": [["Ga", "2a", 0.75, 0.25, 0], ["Hf", "2c", 0.25, 0.25, 0.2827], ["S", "2c", 0.25, 0.25, 0.617]], "relaxed_in": "r²SCAN", "before_relaxation": {"source": "a calculated one from the Alexandria database", "space_group": "P4/nmm", "origin_choice": 2, "cell": {"a": 3.575, "c": 8.247}, "sites": [["Ga", "2a", 0.75, 0.25, 0], ["Hf", "2c", 0.25, 0.25, 0.2847], ["S", "2c", 0.25, 0.25, 0.6164]]}}, "values": {"formation_energy_eV_per_atom": -1.133, "energy_above_hull_meV_per_atom": 30, "cohesive_energy_eV_per_atom": 5.19, "band_gap_eV": 0.0, "states_at_fermi_level_per_eV_per_atom": 0.36, "unenhanced_sommerfeld_coefficient_mJ_per_K2_per_mol_of_atoms": 0.84, "density_g_per_cm3": 8.93, "volume_Å3_per_atom": 17.38, "magnetic_order": "none", "formation_energy_with_spin_orbit_eV_per_atom": -1.13, "band_gap_with_spin_orbit_eV": 0.0, "states_at_fermi_level_with_spin_orbit_per_eV_per_atom": 0.36, "dimensions_of_bonding": 3, "is_polar": false, "nearest_neighbours_Å": {"Ga–Ga": 2.52, "Hf–S": 2.65}, "neighbours": {"Ga": "4 Ga at 2.52 Å and 4 Hf at 2.93 Å", "Hf": "5 S (4 at 2.65 and 1 at 2.75 Å), 4 Ga at 2.93 Å and 4 Hf at 3.56 Å", "S": "5 Hf (4 at 2.65 and 1 at 2.75 Å) [SHf₅ square pyramid]"}, "lowest_mixture_of_other_formulas": [{"formula": "Hf5S8", "space_group": "R-3m", "share_of_atoms": 0.481, "formation_energy_eV_per_atom": -1.776, "structure_is_by_analogy": true}, {"formula": "HfGa3", "space_group": "I4/mmm", "share_of_atoms": 0.444, "formation_energy_eV_per_atom": -0.412, "structure_is_from": "the Materials Project"}, {"formula": "HfS", "space_group": "P-6m2", "share_of_atoms": 0.074, "formation_energy_eV_per_atom": -1.689, "structure_is_from": "the Materials Project"}], "energy_above_that_mixture_meV_per_atom": 30}, "notes_on_the_results": {"notes": ["Through its 5 S, Hf shares edges with 8 Hf, and corners with 4 Hf (Hf–S–Hf 144°). That count leaves out Ga.", "The formation energy is relative to α-Ga, hcp Hf and orthorhombic S₈.", "No lower state came from starting with parallel spins."]}, "run_times": {"relaxation_and_ground_state": ["The learned potential PET-MAD, first guess at the structure, which DFT may not use (6 atoms): 12 s on 4 vCPUs (AMD EPYC).", "r²SCAN single point, 5 runs (6 atoms): from 7 s (294 k-points, light settings) to 12 s (784 k-points) on 4 vCPUs (AMD EPYC), summing to 47 s.", "r²SCAN relaxation (6 atoms, 384 k-points, 6 steps): 13 s on 4 vCPUs (AMD EPYC).", "r²SCAN single point with band energies (6 atoms, 432 k-points, bands at 205 k-points): 19 s on 4 vCPUs (AMD EPYC).", "r²SCAN single point with density of states (6 atoms, 216 k-points, 1,728-point k-mesh for the density of states): 17 s on 4 vCPUs (AMD EPYC).", "r²SCAN+SOC single point with density of states (6 atoms, 216 k-points, 1,728-point k-mesh for the density of states): 15 s on 16 vCPUs (AMD EPYC).", "Together these used 11 vCPU-minutes."]}}